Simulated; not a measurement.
{"formula": "Rb8As2Te", "space_group": "Immm", "property": "band gap", "method": {"name": "HSE06, without phonons or spin–orbit coupling, but for the values that name the coupling", "program": "dft", "known_error": "In our tests on 27 semiconductors to which it gave under 1 eV, HSE06 missed the measured gap by 0.2 eV on average."}, "notes": ["HSE06's band edges were sought on its k-mesh, at points where the ground state's bands lie at or near their edges, and where its own levels pointed to a narrower gap. So a place that symmetry doesn't fix is usually taken from those bands, and is only rough.", "The change that spin–orbit coupling makes to the gap is from HSE06 made self-consistent with it.", "Coordinates of k are in the reciprocal axes of the conventional cell."], "structure": {"cell": {"a": 5.766, "b": 8.744, "c": 17.496}, "sites": [["Rb", "4g", 0, 0.2935, 0], ["Rb", "4i", 0, 0, 0.1699], ["Rb", "8l", 0, 0.2268, 0.3407], ["As", "4j", 0.5, 0, 0.318], ["Te", "2b", 0, 0.5, 0.5]], "relaxed_in": "r²SCAN+rVV10", "starting_structure": "a calculated one from the Alexandria database"}, "values": {"band_gap_eV": 0.84, "gap_type": "indirect", "valence_top_at": "near k = (0.4, 0, 1)", "conduction_bottom_at": "Γ", "least_direct_gap_eV": 0.96, "least_direct_gap_at": "Γ", "band_gap_with_spin_orbit_eV": 0.82, "least_direct_gap_with_spin_orbit_eV": 0.95}, "ground_state": {"method": "r²SCAN+rVV10", "program": "dft", "energy_above_hull_meV_per_atom": 0, "band_gap_eV": 0.61, "band_gap_with_spin_orbit_eV": 0.59, "magnetic_order": "none"}, "run_times": {"this_property": ["HSE06 single point with band energies, 2 runs (11 atoms): 13 s (9 k-points, bands at 1 k-point) and 23 s (45 k-points, bands at 6 k-points) on 16 vCPUs.", "HSE06+SOC single point with band energies (11 atoms, 9 k-points, bands at 1 k-point): 81 s on 16 vCPUs (Intel Xeon).", "Together these used 31 vCPU-minutes."]}}